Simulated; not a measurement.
{"formula": "CaCoB", "space_group": "P4/nmm", "property": "relaxed structure and formation energy", "method": {"name": "r²SCAN+rVV10", "program": "dft", "known_error": "On layered crystals in our tests, it missed measured formation enthalpies by 0.08 eV per atom and volumes by 1.9% on average. Its competing phases and elements may have used one too. Put on one zero, their energies agreed within 0.13 meV per atom in nine of ten, but about one magnetic run in fifty ended in another state."}, "notes": ["A learned potential took the relaxation's first steps, and DFT finished it. No distortion of lower symmetry was looked for, except any that an order of spins or orbitals brings, so the crystal may be unstable against one.", "The hull is built from a list of measured and predicted phases of these elements, in the same method. Most of those were relaxed by a learned potential and then loosely by DFT, which in a few left the potential's cell as it was.", "In our tests the cohesive energies of 22 transition metals missed by 0.4 eV per atom on average, and a compound carries its elements' errors in proportion.", "Our list of phases has no other structure of this formula, so none was compared.", "r²SCAN puts the magnetic metals Cr, Fe and Co too low in energy beside many of their compounds, so one that has been made can seem unstable, most of all where that element is among its competing phases. In our tests, the formation energies of CoSb, Co₂P, Zr₂Co, HfCo₂, FeGe, FeSi and Cr₃Si lay about 0.1 to 0.2 eV per atom above measured ones, but those of Pt's alloys with Cr or Fe (CrPt₃, FePt, FePt₃ and Fe₃Pt) lay about as far below."], "caution": "Some of these results are doubtful; see the notes after them.", "structure": {"origin_choice": 2, "cell": {"a": 3.558, "c": 8.015}, "sites": [["Ca", "2c", 0.25, 0.25, 0.291], ["Co", "2a", 0.75, 0.25, 0], ["B", "2c", 0.25, 0.25, 0.8957]], "relaxed_in": "r²SCAN+rVV10", "before_relaxation": {"source": "a calculated one, made by putting other elements into a structure from the Materials Project or the Crystallography Open Database and relaxing it with the learned potential PET-OMat", "space_group": "P4/nmm", "origin_choice": 2, "cell": {"a": 3.588, "c": 8.047}, "sites": [["Ca", "2c", 0.25, 0.25, 0.2926], ["Co", "2a", 0.75, 0.25, 0], ["B", "2c", 0.25, 0.25, 0.8945]]}}, "values": {"formation_energy_eV_per_atom": -0.301, "energy_above_hull_meV_per_atom": 0, "cohesive_energy_eV_per_atom": 4.8, "band_gap_eV": 0.0, "states_at_fermi_level_per_eV_per_atom": 0.18, "unenhanced_sommerfeld_coefficient_mJ_per_K2_per_mol_of_atoms": 0.42, "density_g_per_cm3": 3.59, "volume_Å3_per_atom": 16.91, "magnetic_order": "none", "dimensions_of_bonding": 2, "is_polar": false, "nearest_neighbours_Å": {"Co–B": 1.97, "Ca–B": 2.93}, "neighbours": {"Ca": "5 B (4 at 2.93 and 1 at 3.17 Å), 4 Co at 2.93 Å and 4 Ca at 3.56 Å", "Co": "4 B at 1.97 Å, 4 Co at 2.52 Å and 4 Ca at 2.93 Å", "B": "4 Co at 1.97 Å and 4 Ca at 2.93 Å"}, "lowest_mixture_of_other_formulas": [{"formula": "CaCo2B2", "space_group": "I4/mmm", "share_of_atoms": 0.833, "formation_energy_eV_per_atom": -0.341, "structure_is_from": "OQMD"}, {"formula": "Ca", "share_of_atoms": 0.167}], "energy_above_that_mixture_meV_per_atom": -17}, "notes_on_the_results": {"notes": ["The states at the Fermi level are averaged over about 0.1 eV. Its bands overlap so little that this average may be what gives it most of them, so they and the Sommerfeld coefficient are only rough.", "The strongest bonds, judged by their lengths, form layers, and the shortest contact between those is Ca–Ca at 4.19 Å.", "The formation energy is relative to fcc Ca, ferromagnetic fcc Co (lower in r²SCAN+rVV10 than its usual form) and α-rhombohedral B.", "The relaxed crystal is itself among the listed phases, one from OQMD.", "No lower state came from starting with parallel or opposed spins.", "It has no gap, as the valence and conduction bands overlap, by at least 0.14 eV.", "Its bands, in r²SCAN+rVV10, touch or overlap only slightly, and that functional can close a real gap."]}, "run_times": {"relaxation_and_ground_state": ["r²SCAN+rVV10 single point, 10 runs: from 5 s (6 atoms, 100 k-points, spin-polarised) to 27 s (12 atoms, 196 k-points, spin-polarised, light settings) on 4 vCPUs, summing to 1.8 min.", "r²SCAN+rVV10 single point (12 atoms, 147 k-points, spin-polarised, light settings): 8 s on 16 vCPUs (Intel Xeon).", "r²SCAN+rVV10 relaxation (6 atoms, 384 k-points, 6 steps): 27 s on 4 vCPUs (Intel Xeon Platinum 8259CL).", "r²SCAN+rVV10 relaxation (6 atoms, 864 k-points, 6 steps): 6 s on 16 vCPUs (AMD EPYC).", "r²SCAN+rVV10 single point with band energies, 3 runs (6 atoms, 432 k-points): from 8 s (bands at 35 k-points) to 19 s (bands at 205 k-points) on 4 vCPUs (Intel Xeon), summing to 37 s.", "r²SCAN+rVV10 single point with band energies (6 atoms, 432 k-points, bands at 620 k-points): 6 s on 16 vCPUs (AMD EPYC).", "Together these used 17 vCPU-minutes."]}}